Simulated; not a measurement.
{"material": "amorphous B₅₆Si₄₄ oxide", "nominal_atomic_percent": {"B": 20.59, "O": 63.24, "Si": 16.18}, "how_its_cells_were_made": "The learned potential PET-MAD-S 1.6 cooled 6 melts of about 99 atoms (starting temperature 4100 to 4500 K) at 110 to 120 K/ps, with its pressure corrected to DFT's, to 45% of their starting temperature, and then to 300 K in a few ps. VASP, in r²SCAN+rVV10 without spin, then relaxed each glass's atoms and volume at 0 K. Springs kept the hot anions from pairing. So fast a quench leaves more disorder than a real glass has, and the composition may really crystallise or unmix.", "cell": "Number 1 of 6. One cell's values scatter about the glass's.", "atoms_in_the_cell": {"B": 20, "O": 62, "Si": 16}, "structure": {"method": "A learned potential's quench, last relaxed in r²SCAN+rVV10 by our DFT code.", "cubic_cell_side_angstrom": 10.67, "positions_angstrom": {"B": [[4.6, 10.1, 9.74], [4.47, 2.33, 3.79], [9.23, 8.27, 8.41], [7.02, 7.16, 9.22], [2.55, 0.9, 3.2], [2.5, 1.61, 0.95], [2.56, 3.01, 9.76], [8.28, 6.64, 1.35], [4.63, 0.93, 7.72], [10.26, 5.13, 8.96], [6.47, 1.97, 2.23], [8.47, 2.44, 5.48], [8.79, 1.73, 3.24], [5.39, 6.83, 3.12], [2.42, 7.69, 2.98], [6.11, 6.89, 0.75], [1.58, 5.26, 3.1], [7.74, 4.85, 8.73], [8.19, 4.43, 4.08], [9.0, 6.49, 4.67]], "O": [[2.95, 0.74, 1.88], [9.04, 9.86, 3.07], [1.03, 1.43, 6.31], [1.09, 9.22, 10.62], [7.98, 10.38, 0.66], [6.46, 9.72, 2.74], [7.25, 3.65, 8.34], [1.81, 2.79, 8.63], [3.8, 5.43, 5.98], [9.66, 1.48, 2.23], [3.67, 9.27, 10.26], [6.93, 5.94, 8.6], [8.26, 1.87, 6.69], [2.76, 4.26, 10.25], [10.36, 0.84, 10.4], [9.92, 5.76, 5.36], [1.65, 6.58, 2.76], [0.55, 5.57, 9.83], [6.05, 7.47, 10.18], [8.97, 5.02, 9.33], [3.46, 1.41, 7.24], [3.13, 1.93, 10.44], [9.18, 7.81, 4.58], [9.25, 1.81, 4.54], [2.21, 9.86, 5.77], [9.9, 9.39, 8.8], [8.7, 3.91, 2.93], [10.25, 10.05, 5.4], [5.55, 10.65, 10.55], [4.71, 3.37, 4.63], [7.99, 5.8, 4.08], [3.0, 7.91, 4.19], [1.36, 0.45, 3.7], [2.55, 6.93, 0.05], [9.47, 6.01, 1.47], [1.32, 2.24, 1.2], [9.77, 7.41, 7.49], [3.74, 7.95, 6.67], [1.43, 0.17, 8.57], [10.63, 4.95, 7.65], [7.6, 1.19, 9.2], [7.98, 8.09, 8.96], [1.45, 6.74, 6.33], [4.61, 10.41, 8.4], [7.47, 9.61, 5.17], [4.85, 5.64, 3.45], [2.87, 6.02, 8.35], [5.75, 1.66, 7.43], [7.14, 5.97, 0.98], [2.61, 8.61, 1.99], [2.51, 4.6, 3.85], [5.2, 2.17, 2.65], [9.84, 3.43, 0.63], [5.93, 7.61, 4.11], [7.92, 3.68, 5.18], [4.79, 9.75, 4.97], [8.19, 7.98, 1.55], [0.54, 4.51, 2.65], [3.39, 1.54, 4.07], [7.41, 1.64, 3.16], [6.76, 2.04, 0.89], [5.32, 7.24, 1.79]], "Si": [[9.01, 9.4, 4.61], [2.18, 5.7, 9.77], [3.45, 8.91, 5.39], [6.16, 9.21, 4.26], [0.34, 10.24, 9.6], [1.91, 1.43, 7.68], [9.82, 4.49, 1.86], [1.01, 0.16, 5.28], [10.63, 6.26, 6.72], [3.97, 4.8, 4.51], [7.22, 2.1, 7.92], [2.49, 8.52, 0.38], [10.43, 1.94, 0.91], [7.9, 9.49, 1.98], [6.96, 0.74, 10.61], [2.98, 6.52, 6.84]]}}, "density": {"method": "The volume that VASP's r²SCAN+rVV10 gave after the learned potential's quench.", "known_error": "It was 4% from the measured density (root mean square) in 45 oxide glasses and dense films.", "g_per_cm3": 2.27}, "thermal_conductivity": {"method": "Calculated by the harmonic theory of Allen and Feldman, in r²SCAN+rVV10 without spin, by our plane-wave PAW DFT code. That relaxed the cell's atoms again at its volume, to 0.003 eV/Å, and found its force constants by perturbation theory, at 500 eV and Γ. They were interpolated to 4×4×4 wavevectors, with the long-ranged forces of the Born charges. A mode's diffusivity sums its couplings to the others by the heat flux, and we gave that sum's delta function a Gaussian's standard deviation of 1.9 meV, which is four spacings of the lower half of the modes. The modes have Bose–Einstein statistics, and the structure is frozen at every temperature. Anharmonicity, the long free paths of sound waves, any electrons' heat and a film's interfaces are left out.", "known_error": "It usually reads low, and it failed its check on films. For about 55 bulk oxide glasses at room temperature, it gave a median 0.8 of the measured value, and 0.65 to 1.1 for eight in ten. About a quarter of those were measured as diffusivities, which we multiplied by our own heat capacities. For 19 oxide and nitride films the median was 0.8 too, but that range was 0.5 to 1.6, and it predicted the changes between one laboratory's films no better than assuming none. In–Zn and In–Ga–Zn oxides read 0.45 to 0.75, and no oxide of Hf or Zr could be checked. Other temperatures are nearly unchecked, and the cold values can be much lower still, as Si₃N₄'s was at 100 K.", "at_300_k_w_per_m_k": 0.764, "along_x_y_and_z_at_300_k_w_per_m_k": [0.721, 0.818, 0.752], "by_temperature_w_per_m_k": {"100 K": 0.37, "150 K": 0.511, "200 K": 0.617, "250 K": 0.699, "300 K": 0.764, "400 K": 0.86, "500 K": 0.926, "600 K": 0.973}}, "dielectric_response": {"method": "Perturbation theory in r²SCAN+rVV10 by our DFT code, on a shifted 2×2×2 mesh, with the ions' part from the harmonic modes at Γ. One soft mode can dominate that part in a cell.", "known_error": "These weren't themselves checked against measurements. In 356 oxide cells both constants were a median 2% above those of a method in VASP, whose static constant erred by about 25% against measured oxides. That one was 1.6 to 1.8 times too high for five of nine films with much La or Zr, and only 0.4 to 0.6 of the four highest measured constants, those of Nb₂O₅, SrTa₂O₆, LaLuO₃ and a bismuth borate.", "electronic_dielectric_constant": 2.29, "static_dielectric_constant": 4.0, "mean_born_charges_e": {"B": 2.26, "O": -1.59, "Si": 3.33}}, "run_times": ["r²SCAN+rVV10 relaxation, perturbation theory with a field and Allen–Feldman sums in our DFT code (98 atoms): 313 s on 16 vCPUs (AMD EPYC)."]}